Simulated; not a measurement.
{"formula": "C18H12N4", "space_group": "P-1", "property": "Bader charges", "method": {"name": "r²SCAN+rVV10, with Bader's analysis of the density", "program": "our DFT code", "known_error": "In our tests on over 100 crystals, our DFT code's and VASP's mean charges of an element differed by 0.01 e in the median, and by about 0.3 e at most, in perchlorates, where our DFT code's match a calculation with all the electrons."}, "notes": ["Sites are numbered by element in the order of the structure's list, and are given only where an element's atoms differ by 0.05 e or more.", "A Bader charge is not an oxidation state: in a salt it's usually smaller, and in an alloy it also counts how the atoms share the space.", "Our own script averages the atoms' charges, and gives any maximum of the density on a bond between two like atoms of a non-metal or metalloid to those atoms."], "caution": "The crystal's structure or ground state is in some doubt; see the notes after the results.", "values": {"mean_charges_e": {"C": 0.24, "H": 0.07, "N": -1.27}, "charges_of_unlike_sites_e": {"C1": 0.96, "C2": 0.64, "C3": -0.03, "C4": -0.02, "C5": -0.03, "C6": 0.68, "C7": -0.04, "C8": -0.04, "C9": 0.0}, "mean_basin_volumes_Å3": {"C": 10.3, "H": 6.9, "N": 19.2}}, "structure": {"cell": {"a": 6.332, "b": 7.511, "c": 8.005, "alpha": 104.23, "beta": 92.85, "gamma": 104.63}, "sites": [["C", "2i", 0.0171, 0.2025, 0.4027], ["C", "2i", 0.0511, 0.9285, 0.495], ["C", "2i", 0.1911, 0.311, 0.9309], ["C", "2i", 0.2711, 0.4343, 0.8304], ["C", "2i", 0.2769, 0.157, 0.9307], ["C", "2i", 0.3054, 0.776, 0.3809], ["C", "2i", 0.4377, 0.4045, 0.7304], ["C", "2i", 0.4419, 0.1255, 0.8298], ["C", "2i", 0.4755, 0.7502, 0.2717], ["H", "2i", 0.0627, 0.3342, 1.0112], ["H", "2i", 0.2034, 0.5528, 0.8291], ["H", "2i", 0.2125, 0.0618, 1.0097], ["H", "2i", 0.2563, 0.6706, 0.4549], ["H", "2i", 0.505, 0.502, 0.6542], ["H", "2i", 0.4925, 0.9954, 0.1743], ["N", "2i", 0.0567, 0.316, 0.3254], ["N", "2i", 0.2134, 0.913, 0.39]], "relaxed_in": "r²SCAN+rVV10", "starting_structure": "a measured one from the Crystallography Open Database"}, "ground_state": {"method": "r²SCAN+rVV10", "program": "our DFT code", "energy_above_hull_meV_per_atom": 289, "magnetic_order": "none"}, "notes_on_the_results": {"notes": ["The basins leave out 3% of the cell, where the density is under 0.001 electrons per bohr³.", "The remaining notes are on the crystal's structure and ground state.", "Its volume ends 7% smaller than in the measured structure from which it began. The calculation leaves out thermal and zero-point expansion.", "In our tests on crystals of molecules, so narrow a gap in r²SCAN+rVV10 was typically 25 to 40% narrower than HSE06's, which may itself be too narrow."]}, "run_times": {"this_property": ["Our DFT code, r²SCAN+rVV10 single point with Bader charges (34 atoms, 120 k-points): 17 s on 16 vCPUs (AMD EPYC)."]}}